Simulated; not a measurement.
{"formula": "YScPdAg", "space_group": "F-43m", "property": "optical response and colour of a metal", "method": {"name": "r²SCAN", "program": "dft", "known_error": "In our tests on 21 metals, its reflectance near 633 nm missed the measured one by 4 percentage points in the median, but by 19 to 28 in copper, TiN and AuAl₂, and in an earlier test by 38 in VN."}, "notes": ["The spectrum is that of independent particles, without local fields or spin–orbit coupling. The free electrons' damping isn't calculated, but taken as 0.1 eV. The transitions between bands are smeared by 0.1 eV, and their lifetimes, which would smooth peaks and dips, are left out.", "A reflectance is a flat surface's at normal incidence, and the colour is that of its mirror reflection in daylight. They and ε are means over polarisations. The film is free-standing and has that mean ε, and the sunlight is AM1.5G. The sphere is far smaller than the wavelength, and a value for a range is a mean over photon energy. The dip is the lowest clear local minimum from 390 to 750 nm, and its place is only rough.", "r²SCAN puts the filled d bands of Ag too high, so any transitions from them begin too low, in a true metal by some tenths of an eV.", "The lowest plasmon is taken as the first energy at which ε₁ rises through zero with an ε₂ under 2, or under 5 if that zero is sharp. The strongest peak of energy loss can lie far higher. Over 8 eV ε₁ often grazes zero, so the plasmon can be many eV wide, and another zero could have counted. Its energy hasn't been tested against measurement."], "values": {"unscreened_plasma_energy_of_free_electrons_eV": 5.5, "lowest_plasmon_eV": 11.6, "interband_onset_eV": null, "reflectance_percent": {"450 nm": 21, "550 nm": 52, "633 nm": 55, "650 nm": 55}, "permittivity_at_633_nm": {"ε1": -4.8, "ε2": 8.6}, "dip_in_reflectance": {"wavelength_nm": 430, "reflectance_percent": 18}, "interband_ε2": {"0.5 eV": 36, "0.75 eV": 18, "1 eV": 11, "1.25 eV": 6.7, "1.5 eV": 8.3, "2 eV": 8.0, "3 eV": 3.6, "5 eV": 7.5}, "plasmonic_quality_−ε1/ε2_at_633_nm": 0.55, "colour_CIELAB": {"L*": 76, "a*": -6, "b*": 33, "C*": 33}, "sunlight_absorbed_by_an_opaque_piece_percent": 39, "daylight_through_a_10_nm_film_percent": 52, "absorption_of_a_small_sphere_in_water_um2_per_um3": {"400 to 700 nm": 33, "700 to 1350 nm": 8.5}, "mean_interband_ε2_from_800_to_2500_nm": 14}, "structure": {"cell": {"a": 6.925}, "sites": [["Y", "4a", 0, 0, 0], ["Sc", "4b", 0.5, 0.5, 0.5], ["Pd", "4c", 0.25, 0.25, 0.25], ["Ag", "4d", 0.75, 0.75, 0.75]], "relaxed_in": "r²SCAN", "starting_structure": "a calculated one from the Alexandria database"}, "ground_state": {"method": "r²SCAN", "program": "dft", "energy_above_hull_meV_per_atom": 57, "magnetic_order": "none"}, "notes_on_the_results": {"notes": ["The mean ε₁ first rises through zero at 2.68 eV, but with an ε₂ of 3.7 that is too damped to count as a plasmon. With such a loss a zero counts only if its width is under a fifth of its energy, and this one's width is 0.73 eV. The lowest zero that is sharp, or has little loss, is the plasmon at 11.60 eV.", "Up to 8 eV, the mean ε₂ of the transitions between bands has local peaks of 8.7 at 1.6 eV, 9.5 at 4.1 eV and 8.4 at 5.7 eV. It is already over 1 at 0.3 eV, the lowest energy that is looked at, so no onset is given. A clear window, in which it stays under 1 just above the plasmon, is looked for only where the plasmon lies under 5 eV.", "Between 0.5 and 5 eV, a small sphere of it in water absorbs with its most prominent peak at 2.48 eV, where its cross-section for each volume is 51 μm² per μm³ and ε is −1.8 + 4.5i. The sphere's plasmon needs ε₁ near −3.5 and a small ε₂."]}, "run_times": {"this_property": ["r²SCAN single point with independent-particle optics (4 atoms, 9×9×9 k-mesh, 71 bands, k·p interpolation between the k-points): 41 s on 4 vCPUs (Intel Xeon)."]}}